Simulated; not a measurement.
{"formula": "KLi3Np2S6", "space_group": "C2/m", "property": "orbital make-up of the electronic states", "method": {"name": "r²SCAN, with Löwdin's projections of the states", "program": "our DFT code", "known_error": "In our tests on 61 crystals, our DFT code and VASP agreed within 0.05 eV on a centre and 1 point on a share nine times in ten, but another choice of orbitals often changes a share by 10 to 60% of itself, and typically moves a centre by 0.1 eV, or by 0.3 for an early metal's d and 0.7 for a metal's p."}, "notes": ["Our DFT code projects the states on free atoms' orbitals, made orthogonal by Löwdin's method, and our own script averages over energy, so counts and shares are approximate.", "A shell's centre is the mean energy of the middle 80% of its filled states, over all its element's atoms, and its marks are the means around their 10% and 90% points. Its count includes its share of the bonds, so a formally empty shell has one too.", "Energies are from the valence-band top, and states are counted down to −12 eV, or −17 for K 3p, Np 6d and S 3p. A shell may have gaps between its marks, so its centre is a mean and needn't be a level. Weight in a distant band can pull a mark far out, and the centre too.", "In reality the 5f states of Np are much changed by spin–orbit coupling and by correlation, which are left out, so their figures are only a rough guide.", "The shares of the highest filled and the lowest empty state are means over any states that are degenerate with them. Those within 0.3 eV can differ, since a flatter band nearby can outweigh that state.", "The rest of the states lies in shells that aren't named, such as most elements' outer s, or in no orbital, as between the atoms. Most metals' empty p shells aren't projected on, so their neighbours' counts and shares take in part of that weight.", "The d shell of Np is wide enough to take in part of the neighbours' states, so its weight in the filled states can be too high.", "The remaining notes are on the crystal's structure and ground state.", "A partly filled 5f shell has several states in r²SCAN, and a calculation can end in one that is up to 0.1 eV per atom above the lowest, with another gap and another ranking of the magnetic orders.", "The ground state's moments on neptunium are the spins alone, without the orbital moments that spin–orbit coupling brings. The real moments on neptunium, and their order, may be quite different, or they may vanish.", "r²SCAN puts the filled 5f levels of neptunium too high and the empty ones too low, so the real gap may be much wider than r²SCAN's.", "With spin–orbit coupling a gap in r²SCAN is usually too narrow, so it needn't be nearer the real one than the gap without.", "r²SCAN can choose the wrong magnetic order, or give one to a crystal that really has none."], "structure": {"cell": {"a": 15.968, "b": 4.035, "c": 8.982, "beta": 99.46}, "sites": [["K", "2a", 0, 0, 0], ["Li", "2c", 0, 0, 0.5], ["Li", "4i", 0.3489, 0, 0.2646], ["Np", "4i", 0.3355, 0, 0.6653], ["S", "4i", 0.163, 0, 0.5527], ["S", "4i", 0.1941, 0, 0.1565], ["S", "4i", 0.4976, 0, 0.7204]], "relaxed_in": "r²SCAN", "starting_structure": "a calculated one from the Alexandria database"}, "values": {"filled_shells": {"K 3p": {"electrons_per_atom": 6.0, "centre_eV": -13.01, "lower_mark_eV": -13.1, "upper_mark_eV": -12.7}, "Np 6d": {"electrons_per_atom": 2.4, "centre_eV": null, "lower_mark_eV": null, "upper_mark_eV": -1.4}, "Np 5f": {"electrons_per_atom": 3.9, "centre_eV": -0.95, "lower_mark_eV": -2.1, "upper_mark_eV": -0.3}, "S 3p": {"electrons_per_atom": 4.7, "centre_eV": -2.06, "lower_mark_eV": -3.6, "upper_mark_eV": -0.9}}, "shares_within_0.3_eV_of_the_valence_band_top_percent": {"Np 5f": 55, "S 3p": 41, "Np 6d": 3, "the rest": 2}, "shares_within_0.3_eV_of_the_conduction_band_bottom_percent": {"Np 5f": 84, "S 3p": 9, "Np 6d": 4, "the rest": 3}, "shares_of_the_highest_filled_state_percent": {"S 3p": 55, "Np 5f": 40, "Np 6d": 4, "the rest": 1}, "shares_of_the_lowest_empty_state_percent": {"Np 5f": 86, "S 3p": 6, "Np 6d": 4, "the rest": 3}}, "ground_state": {"method": "r²SCAN", "program": "our DFT code", "energy_above_hull_meV_per_atom": 75, "magnetic_order": "antiferromagnetic", "kind_of_order_is_decided_in_this_method": false}, "notes_on_the_results": {"notes": ["Part of Np 6d lies far down, among the s bands, which pull its lower mark down to −12.0 eV, and can pull its centre too, which comes out at −4.08 eV, so neither is given as a value.", "The highest energy at which K 3p holds most of the states is −12.90 eV, with no empty range between that and the next filled states."]}, "run_times": {"this_property": ["Our DFT code, r²SCAN single point with density of states (24 atoms, 80 k-points, 1,936-point k-mesh for the density of states, spin-polarised): 11 min on 16 vCPUs (Intel Xeon)."]}}